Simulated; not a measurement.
{"material": "amorphous B₀.₇Si₀.₃O₁.₆₅ on GaN", "family": "amorphous insulators on GaN and silicon carbide", "design": {"channel": "GaN", "host": "B", "guest": "Si", "share": 0.3, "nitrogen": 0}, "what": "one cell of amorphous B₀.₇Si₀.₃O₁.₆₅", "formula": "B32O76Si14", "method": "Quenched from the melt with the learned potential PET-MAD, which also gave the vibrations, and relaxed with its cell in r²SCAN (our DFT code). The gap with vibrations is from one snapshot, so its difference from the gap at rest is noisy. A gap is at Γ. It passes over one filled level for every 20 anions, and up to as many empty ones that are spread over fewer than ten atoms. The optical permittivity is from r²SCAN in VASP.", "check_against_measurements": {"summary": "Barriers for holes were compared with 18 photoemission values from three groups, mostly of simple oxides on GaN. A change of insulator within one group's values was 0.63 eV off, against 1.03 eV for predicting no change, but among the metal oxides alone it was hardly better than predicting no change. Barriers for electrons failed the same check (1.6 eV off, no better than no change), and oxynitrides, the interface's own dipole and the other properties are unchecked.", "properties": {"barrier for holes": {"bar": "missed, with an error in a change of 0.63 eV, where 0.5 was allowed and predicting no change gives 1.03", "least_change_taken_as_resolved": "0.65 eV"}}, "failed": {"barrier for electrons": "an error in a change of 1.63 eV, against a bar of 0.50 and 1.60 for predicting no change"}}, "known_limit": "Against 12 measured cases on GaN and SiC, ten of this method's conduction edges were within about 0.8 eV, as often high as low. MgO's was about 3 eV too low, and that of an oxide of Al and Ti 1.5 eV too high. So a change in the barrier for electrons between insulators was no better than predicting none.", "caveats": ["By our own rule, a cell is partly crystallised if its cations' strongest Bragg peak is over half a perfect crystal's. Glassy ones have 0.15 to 0.4 of it, and some lie between.", "The hybrid's gaps of these glasses can miss those of real films by about 2 eV either way. Silica's is 9.9 eV against a measured 8.9 (Afanas'ev and Stesmans, 2000), and MgO's barriers on GaN are 2.3 eV for holes and 0.1 for electrons, against a measured 1.2 and 2.8 (Supardan and colleagues, 2019)."], "quench_ps": 13.8, "partly_crystallised": false, "density_g_cm3": 1.758, "optical_permittivity_zz": 1.982, "gap_ev": {"r2scan": 6.674, "hse06": 7.727, "dielectric_dependent_pbe0": 11.069, "dielectric_dependent_pbe0_with_vibrations": 10.604}, "cations": {"B": {"anions_around": 3.0, "median_bond_angstrom": 1.365}, "Si": {"anions_around": 4.0, "median_bond_angstrom": 1.618}}, "largest_force_left_ev_angstrom": 0.047, "structure_from_learned_potential": {"lattice_angstrom": [[12.3, 0.0, 0.0], [0.0, 12.3, 0.0], [0.0, 0.0, 12.3]], "sites_fractional": [["O", 0.9069, 0.3701, 0.2301], ["O", 0.0665, 0.1438, 0.3321], ["O", 0.3008, 0.4758, 0.1364], ["O", 0.3247, 0.9745, 0.0397], ["B", 0.2777, 0.3576, 0.5431], ["O", 0.027, 0.3911, 0.0802], ["B", 0.1445, 0.213, 0.5929], ["O", 0.6076, 0.1156, 0.878], ["B", 0.4197, 0.3326, 0.6948], ["O", 0.452, 0.5312, 0.5066], ["O", 0.3817, 0.6724, 0.1696], ["O", 0.6573, 0.7666, 0.9817], ["B", 0.0465, 0.6504, 0.5552], ["O", 0.2652, 0.6947, 0.7522], ["B", 0.669, 0.7493, 0.091], ["O", 0.1826, 0.3, 0.5352], ["B", 0.6741, 0.164, 0.1584], ["B", 0.5466, 0.5857, 0.5235], ["B", 0.4204, 0.3498, 0.9024], ["B", 0.1345, 0.2191, 0.2867], ["Si", 0.7854, 0.5373, 0.7613], ["O", 0.7339, 0.3136, 0.3471], ["Si", 0.948, 0.2929, 0.6426], ["B", 0.7438, 0.2399, 0.6974], ["O", 0.1848, 0.0903, 0.9727], ["B", 0.4312, 0.127, 0.4369], ["Si", 0.7716, 0.0235, 0.2989], ["O", 0.9959, 0.061, 0.0108], ["B", 0.347, 0.9646, 0.1485], ["O", 0.7371, 0.9919, 0.4223], ["O", 0.7885, 0.917, 0.2251], ["B", 0.3164, 0.1233, 0.2793], ["O", 0.5342, 0.7313, 0.8087], ["O", 0.3278, 0.3643, 0.6422], ["O", 0.2104, 0.1352, 0.6387], ["O", 0.7807, 0.4738, 0.6454], ["Si", 0.5751, 0.209, 0.9639], ["B", 0.6146, 0.0115, 0.8416], ["O", 0.7264, 0.6534, 0.7496], ["O", 0.3429, 0.835, 0.6266], ["O", 0.4457, 0.781, 0.9977], ["O", 0.0258, 0.0008, 0.2131], ["Si", 0.6164, 0.7128, 0.7077], ["B", 0.595, 0.4503, 0.2166], ["O", 0.923, 0.7593, 0.2805], ["O", 0.5985, 0.3332, 0.4841], ["O", 0.0935, 0.3086, 0.2357], ["O", 0.1398, 0.6858, 0.6062], ["O", 0.2067, 0.3604, 0.0075], ["O", 0.6846, 0.9943, 0.7569], ["O", 0.6522, 0.3166, 0.9509], ["B", 0.741, 0.5967, 0.4495], ["Si", 0.5465, 0.8035, 0.9177], ["O", 0.8538, 0.2335, 0.712], ["O", 0.0612, 0.238, 0.9743], ["O", 0.9921, 0.5627, 0.5969], ["O", 0.6303, 0.5847, 0.4503], ["O", 0.8837, 0.0933, 0.3078], ["O", 0.3689, 0.0311, 0.6659], ["Si", 0.579, 0.2271, 0.5597], ["Si", 0.7791, 0.3437, 0.2253], ["B", 0.69, 0.3611, 0.8572], ["Si", 0.3953, 0.5451, 0.1986], ["O", 0.6471, 0.8296, 0.6567], ["Si", 0.8564, 0.814, 0.1806], ["O", 0.2449, 0.2071, 0.2912], ["B", 0.8284, 0.4465, 0.547], ["O", 0.9122, 0.5565, 0.7936], ["O", 0.4888, 0.2591, 0.6492], ["O", 0.1281, 0.5631, 0.7589], ["O", 0.4372, 0.374, 0.7959], ["O", 0.7874, 0.6958, 0.4353], ["O", 0.3381, 0.1263, 0.4988], ["O", 0.0355, 0.202, 0.6081], ["O", 0.6749, 0.0917, 0.2424], ["O", 0.5819, 0.7552, 0.1606], ["B", 0.3509, 0.9275, 0.6933], ["B", 0.2177, 0.9933, 0.0174], ["B", 0.3076, 0.0981, 0.6008], ["B", 0.31, 0.7906, 0.7265], ["O", 0.8057, 0.506, 0.4566], ["O", 0.8933, 0.3567, 0.5398], ["O", 0.38, 0.5358, 0.3275], ["B", 0.7035, 0.9243, 0.6733], ["Si", 0.0124, 0.5137, 0.7197], ["O", 0.9385, 0.8563, 0.0857], ["B", 0.1017, 0.331, 0.0212], ["O", 0.7015, 0.4443, 0.1834], ["O", 0.5621, 0.3952, 0.309], ["B", 0.3847, 0.4917, 0.428], ["O", 0.1431, 0.9171, 0.0519], ["O", 0.3261, 0.8809, 0.7943], ["O", 0.4518, 0.2515, 0.9462], ["B", 0.9905, 0.079, 0.2838], ["Si", 0.454, 0.7732, 0.129], ["O", 0.4118, 0.8843, 0.1874], ["B", 0.2937, 0.4222, 0.0398], ["O", 0.378, 0.4282, 0.9679], ["O", 0.7842, 0.9506, 0.6031], ["Si", 0.0228, 0.9565, 0.089], ["O", 0.8889, 0.8777, 0.4594], ["O", 0.5321, 0.1312, 0.4827], ["O", 0.0091, 0.7019, 0.4654], ["O", 0.5901, 0.1606, 0.086], ["B", 0.1782, 0.6465, 0.7043], ["O", 0.0121, 0.3831, 0.7166], ["O", 0.5558, 0.9315, 0.8898], ["O", 0.5551, 0.6378, 0.6208], ["B", 0.0066, 0.356, 0.1835], ["O", 0.31, 0.4126, 0.4532], ["O", 0.7283, 0.4651, 0.8554], ["B", 0.6334, 0.3464, 0.38], ["B", 0.8018, 0.9385, 0.495], ["O", 0.756, 0.2393, 0.1479], ["O", 0.6817, 0.3015, 0.764], ["O", 0.293, 0.0371, 0.2148], ["Si", 0.903, 0.7562, 0.4105], ["O", 0.6938, 0.19, 0.6117], ["O", 0.5182, 0.5081, 0.1621], ["O", 0.7706, 0.729, 0.1312], ["O", 0.4177, 0.128, 0.3279], ["B", 0.0805, 0.1299, 0.9827]]}, "structure_after_r2scan": {"lattice_angstrom": [[11.734, 0.381, -0.764], [0.381, 12.877, 0.026], [-0.764, 0.026, 12.28]], "sites_fractional": [["O", 0.9242, 0.3065, 0.232], ["O", 0.0316, 0.1204, 0.3718], ["O", 0.2923, 0.4596, 0.091], ["O", 0.3364, 0.9903, 0.101], ["B", 0.3147, 0.4139, 0.494], ["O", 0.0639, 0.3598, 0.1233], ["B", 0.2192, 0.2742, 0.5794], ["O", 0.5893, 0.1164, 0.8505], ["B", 0.4559, 0.363, 0.6589], ["O", 0.4252, 0.6068, 0.4512], ["O", 0.3801, 0.6414, 0.0705], ["O", 0.6594, 0.7901, 0.9576], ["B", 0.0305, 0.671, 0.5878], ["O", 0.1988, 0.7624, 0.8332], ["B", 0.6756, 0.7434, 0.059], ["O", 0.222, 0.3631, 0.5195], ["B", 0.6493, 0.1535, 0.1355], ["B", 0.5335, 0.6318, 0.487], ["B", 0.3858, 0.3551, 0.8469], ["B", 0.126, 0.1455, 0.323], ["Si", 0.7748, 0.513, 0.7512], ["O", 0.7493, 0.2862, 0.3432], ["Si", 0.013, 0.3182, 0.6508], ["B", 0.8272, 0.2426, 0.7226], ["O", 0.1789, 0.1025, 0.0255], ["B", 0.4712, 0.0931, 0.5123], ["Si", 0.7324, 0.0013, 0.2771], ["O", 0.9822, 0.0577, 0.013], ["B", 0.3654, 0.9198, 0.1865], ["O", 0.6817, 0.9487, 0.3781], ["O", 0.7628, 0.9164, 0.1868], ["B", 0.332, 0.0381, 0.3463], ["O", 0.5282, 0.748, 0.7754], ["O", 0.4184, 0.4041, 0.5573], ["O", 0.3156, 0.2076, 0.5962], ["O", 0.7877, 0.4523, 0.6374], ["Si", 0.5544, 0.2117, 0.926], ["B", 0.5993, 0.0166, 0.8162], ["O", 0.7003, 0.6205, 0.7276], ["O", 0.299, 0.8825, 0.7223], ["O", 0.4345, 0.8006, 0.9542], ["O", 0.9956, 0.0137, 0.2212], ["Si", 0.618, 0.7212, 0.6886], ["B", 0.6034, 0.4276, 0.2], ["O", 0.9166, 0.7813, 0.291], ["O", 0.6292, 0.3296, 0.4791], ["O", 0.118, 0.2286, 0.2522], ["O", 0.1098, 0.7209, 0.6574], ["O", 0.1712, 0.3545, 0.9704], ["O", 0.6761, 0.9953, 0.7441], ["O", 0.6348, 0.3083, 0.9208], ["B", 0.7374, 0.5886, 0.4354], ["Si", 0.5376, 0.8211, 0.882], ["O", 0.9425, 0.2425, 0.7174], ["O", 0.0309, 0.2325, 0.9894], ["O", 0.9805, 0.5867, 0.6249], ["O", 0.6242, 0.5831, 0.4446], ["O", 0.8471, 0.0558, 0.3313], ["O", 0.2873, 0.077, 0.7277], ["Si", 0.6272, 0.248, 0.5783], ["Si", 0.7877, 0.302, 0.2215], ["B", 0.7102, 0.3389, 0.8541], ["Si", 0.3929, 0.5335, 0.1399], ["O", 0.6983, 0.8179, 0.6857], ["Si", 0.8547, 0.82, 0.1711], ["O", 0.2261, 0.0873, 0.3435], ["B", 0.843, 0.4419, 0.5448], ["O", 0.9036, 0.5351, 0.8078], ["O", 0.5569, 0.3028, 0.6723], ["O", 0.1149, 0.6014, 0.8088], ["O", 0.3964, 0.39, 0.7435], ["O", 0.7788, 0.6776, 0.4011], ["O", 0.4257, 0.0522, 0.6018], ["O", 0.1215, 0.2489, 0.617], ["O", 0.6354, 0.082, 0.2143], ["O", 0.5854, 0.7152, 0.1095], ["B", 0.2738, 0.9811, 0.7648], ["B", 0.2221, 0.0089, 0.0706], ["B", 0.3412, 0.1101, 0.6429], ["B", 0.2369, 0.8541, 0.8068], ["O", 0.8096, 0.5008, 0.4531], ["O", 0.9325, 0.3697, 0.5445], ["O", 0.3818, 0.5631, 0.2648], ["B", 0.6954, 0.9225, 0.6672], ["Si", 0.0173, 0.5314, 0.746], ["O", 0.9448, 0.8607, 0.0929], ["B", 0.0917, 0.3164, 0.0283], ["O", 0.7113, 0.4054, 0.1706], ["O", 0.5776, 0.3952, 0.3008], ["B", 0.3732, 0.5452, 0.3716], ["O", 0.1507, 0.935, 0.1003], ["O", 0.2172, 0.9522, 0.8533], ["O", 0.4252, 0.2574, 0.884], ["B", 0.9562, 0.0627, 0.3086], ["Si", 0.4486, 0.7457, 0.0753], ["O", 0.4081, 0.8218, 0.1688], ["B", 0.2652, 0.412, 0.9932], ["O", 0.3325, 0.4224, 0.9115], ["O", 0.7134, 0.9597, 0.5681], ["Si", 0.0152, 0.9646, 0.1042], ["O", 0.8428, 0.8537, 0.4776], ["O", 0.5655, 0.1482, 0.5288], ["O", 0.0008, 0.7058, 0.4833], ["O", 0.5636, 0.1712, 0.0518], ["B", 0.1426, 0.6934, 0.7658], ["O", 0.0618, 0.4129, 0.7279], ["O", 0.5323, 0.9437, 0.8522], ["O", 0.549, 0.7021, 0.5698], ["B", 0.0325, 0.2982, 0.2042], ["O", 0.3021, 0.472, 0.4005], ["O", 0.7102, 0.4428, 0.8296], ["B", 0.6531, 0.3363, 0.3748], ["B", 0.7463, 0.9185, 0.4749], ["O", 0.7489, 0.2054, 0.144], ["O", 0.7872, 0.2683, 0.8183], ["O", 0.352, 0.9488, 0.2905], ["Si", 0.8851, 0.7525, 0.4113], ["O", 0.7558, 0.215, 0.6328], ["O", 0.5201, 0.4791, 0.1304], ["O", 0.7847, 0.728, 0.1122], ["O", 0.4233, 0.0766, 0.4091], ["B", 0.0632, 0.1303, 0.0055]]}, "run_times": ["r²SCAN and HSE06 on the channel's crystal in our DFT code (4 atoms): 11 s on 16 vCPUs (Intel Xeon).", "melt, quench and vibrations of the glass with PET-MAD, 6 runs (122 atoms): 3,796 to 4,009 s each on 4 vCPUs (AMD EPYC).", "r²SCAN relaxation of the glass in our DFT code, 6 runs (122 atoms): 417 to 1,192 s each on 16 vCPUs (AMD EPYC, Intel Xeon).", "levels of the glass in our DFT code, once with HSE06 and twice with dielectric-dependent PBE0, 6 runs (122 atoms): 204 to 392 s each on 16 vCPUs (AMD EPYC).", "melt and quench of the insulator on the channel with PET-MAD, 10 runs (307 atoms): 1,532 to 2,630 s each on 16 vCPUs (AMD EPYC).", "r²SCAN relaxation of the stack in our DFT code, 10 runs (397 atoms): 406 to 893 s each on 16 vCPUs (AMD EPYC, Intel Xeon)."]}